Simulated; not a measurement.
{"material": "amorphous Si₇₉Zr₁₆Al₅ oxynitride with 46% N", "nominal_atomic_percent": {"Al": 1.92, "N": 28.35, "O": 33.28, "Si": 30.32, "Zr": 6.14}, "how_its_cells_were_made": "The learned potential PET-MAD-S 1.6 cooled 6 melts of about 99 atoms (starting temperature 3900 to 4200 K) at 85 to 92 K/ps, with its pressure corrected to DFT's, to 45% of their starting temperature, and then to 300 K in a few ps. VASP, in r²SCAN+rVV10 without spin, then relaxed each glass's atoms and volume at 0 K. Springs kept the hot anions from pairing. So fast a quench leaves more disorder than a real glass has, and the composition may really crystallise or unmix.", "cell": "Number 5 of 6. One cell's values scatter about the glass's.", "atoms_in_the_cell": {"Al": 2, "N": 28, "O": 33, "Si": 30, "Zr": 6}, "structure": {"method": "A learned potential's quench, last relaxed in r²SCAN+rVV10 by our DFT code.", "cubic_cell_side_angstrom": 10.686, "positions_angstrom": {"Al": [[10.09, 1.15, 5.88], [3.01, 0.25, 9.93]], "N": [[1.27, 8.43, 7.51], [0.56, 5.3, 8.9], [10.32, 6.47, 0.1], [9.07, 1.91, 1.65], [7.2, 2.33, 3.29], [1.4, 8.12, 4.21], [7.21, 0.91, 8.57], [1.05, 1.77, 6.04], [9.6, 8.4, 2.14], [8.55, 10.34, 3.54], [7.56, 9.95, 0.65], [5.27, 5.84, 0.79], [3.15, 5.98, 2.97], [7.42, 6.01, 9.58], [4.01, 8.29, 8.14], [2.14, 0.86, 8.41], [2.5, 3.52, 4.47], [1.29, 2.74, 1.98], [6.51, 3.3, 7.83], [6.66, 8.56, 8.67], [5.64, 10.42, 4.33], [10.19, 9.96, 5.98], [5.39, 6.07, 7.56], [10.16, 10.67, 8.6], [4.91, 10.59, 9.78], [9.32, 7.67, 4.77], [3.14, 7.33, 5.69], [6.26, 1.73, 0.55]], "O": [[5.01, 10.26, 1.75], [7.37, 4.06, 0.9], [4.34, 3.87, 9.34], [5.27, 10.32, 7.08], [7.97, 6.44, 1.51], [8.93, 2.1, 6.76], [4.09, 8.4, 3.32], [4.55, 4.2, 5.99], [0.05, 2.7, 8.56], [2.1, 4.57, 0.33], [1.61, 4.16, 6.87], [5.74, 4.82, 3.24], [9.69, 4.79, 7.12], [6.67, 1.58, 5.81], [4.79, 2.33, 4.08], [5.63, 8.08, 5.81], [0.49, 1.31, 10.62], [6.74, 8.54, 2.76], [2.54, 6.77, 9.57], [2.3, 9.34, 10.03], [8.44, 4.79, 3.63], [10.63, 6.27, 2.76], [3.25, 1.82, 0.11], [3.68, 1.81, 6.38], [7.97, 6.57, 7.09], [0.16, 4.42, 4.74], [7.0, 4.55, 5.52], [9.84, 1.85, 4.3], [9.43, 8.33, 8.34], [7.63, 9.59, 6.02], [3.81, 3.73, 1.88], [2.53, 10.14, 5.93], [10.27, 3.87, 0.36]], "Si": [[0.54, 1.21, 8.98], [2.42, 8.23, 8.86], [6.98, 5.62, 0.5], [2.65, 3.04, 0.97], [10.61, 2.41, 1.01], [7.45, 2.54, 1.4], [9.54, 6.81, 1.5], [7.43, 1.97, 7.24], [4.5, 5.2, 2.21], [3.86, 2.96, 5.24], [6.84, 6.92, 8.24], [2.35, 0.92, 6.71], [8.91, 9.34, 5.06], [6.05, 1.38, 4.35], [4.47, 7.38, 6.72], [8.12, 9.3, 2.17], [5.35, 9.34, 3.04], [0.34, 4.1, 7.85], [0.58, 5.08, 10.52], [1.93, 8.61, 5.89], [5.24, 9.47, 8.49], [10.53, 7.78, 3.54], [10.5, 9.36, 7.58], [3.01, 7.37, 3.94], [5.88, 4.49, 6.83], [8.82, 1.33, 3.25], [7.02, 4.11, 3.87], [1.22, 3.36, 5.52], [5.98, 0.03, 0.54], [6.03, 9.67, 5.82]], "Zr": [[9.46, 6.32, 8.76], [5.47, 2.16, 9.35], [4.24, 5.76, 9.62], [9.0, 5.63, 5.38], [1.52, 4.57, 3.07], [8.22, 10.01, 9.27]]}}, "density": {"method": "The volume that VASP's r²SCAN+rVV10 gave after the learned potential's quench.", "known_error": "It was 4% from the measured density (root mean square) in 45 oxide glasses and dense films.", "g_per_cm3": 3.22}, "thermal_conductivity": {"method": "Calculated by the harmonic theory of Allen and Feldman, in r²SCAN+rVV10 without spin, by our plane-wave PAW DFT code. That relaxed the cell's atoms again at its volume, to 0.003 eV/Å, and found its force constants by perturbation theory, at 500 eV and Γ. They were interpolated to 4×4×4 wavevectors, with the long-ranged forces of the Born charges. A mode's diffusivity sums its couplings to the others by the heat flux, and we gave that sum's delta function a Gaussian's standard deviation of 1.6 meV, which is four spacings of the lower half of the modes. The modes have Bose–Einstein statistics, and the structure is frozen at every temperature. Anharmonicity, the long free paths of sound waves, any electrons' heat and a film's interfaces are left out.", "known_error": "It usually reads low, and it failed its check on films. For about 55 bulk oxide glasses at room temperature, it gave a median 0.8 of the measured value, and 0.65 to 1.1 for eight in ten. About a quarter of those were measured as diffusivities, which we multiplied by our own heat capacities. For 19 oxide and nitride films the median was 0.8 too, but that range was 0.5 to 1.6, and it predicted the changes between one laboratory's films no better than assuming none. In–Zn and In–Ga–Zn oxides read 0.45 to 0.75, and no oxide of Hf or Zr could be checked. Other temperatures are nearly unchecked, and the cold values can be much lower still, as Si₃N₄'s was at 100 K.", "at_300_k_w_per_m_k": 0.968, "along_x_y_and_z_at_300_k_w_per_m_k": [0.982, 0.948, 0.972], "by_temperature_w_per_m_k": {"100 K": 0.404, "150 K": 0.61, "200 K": 0.764, "250 K": 0.88, "300 K": 0.968, "400 K": 1.09, "500 K": 1.16, "600 K": 1.21}}, "dielectric_response": {"method": "Perturbation theory in r²SCAN+rVV10 by our DFT code, on a shifted 2×2×2 mesh, with the ions' part from the harmonic modes at Γ. One soft mode can dominate that part in a cell.", "known_error": "These weren't themselves checked against measurements. In 356 oxide cells both constants were a median 2% above those of a method in VASP, whose static constant erred by about 25% against measured oxides. That one was 1.6 to 1.8 times too high for five of nine films with much La or Zr, and only 0.4 to 0.6 of the four highest measured constants, those of Nb₂O₅, SrTa₂O₆, LaLuO₃ and a bismuth borate.", "electronic_dielectric_constant": 3.54, "static_dielectric_constant": 9.17, "mean_born_charges_e": {"Al": 2.79, "N": -2.36, "O": -1.97, "Si": 3.3, "Zr": 4.44}}, "run_times": ["r²SCAN+rVV10 relaxation, perturbation theory with a field and Allen–Feldman sums in our DFT code (99 atoms): 410 s on 16 vCPUs (AMD EPYC)."]}